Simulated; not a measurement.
{"formula": "SrMg2Au2", "space_group": "P4/mmm", "property": "electric field gradients and quadrupole couplings", "method": {"name": "r²SCAN", "program": "dft", "known_error": "These runs use's own PAW data, which differ from the ground state's."}, "notes": ["The gradients are for atoms at rest. Vzz is the tensor's principal value of largest size. A coupling is the size of eQVzz/h, for the isotope's tabulated quadrupole moment Q (Stone, IAEA, INDC(NDS)-0833, 2021).", "Spin–orbit coupling is left out, which can move the gradients at and beside Au. In our tests it moved some heavy elements' by next to nothing, and Bi's in Bi₂Se₃ by over half."], "caution": "Some of these results are doubtful; see the notes after them.", "values": {"sites": {"Sr": {"Vzz_1e21_V_per_m2": 2.71, "asymmetry": 0.0, "isotope": "87Sr", "quadrupole_coupling_size_MHz": 20.0, "highest_NQR_line_MHz": 3.34}, "Mg": {"Vzz_1e21_V_per_m2": 1.37, "asymmetry": 0.56, "isotope": "25Mg", "quadrupole_coupling_size_MHz": 6.59, "highest_NQR_line_MHz": 1.88}, "Au": {"Vzz_1e21_V_per_m2": -16.5, "asymmetry": 0.0, "Vzz_axis": "along c (towards a neighbouring Au)", "isotope": "197Au", "quadrupole_coupling_size_MHz": 218, "highest_NQR_line_MHz": 109}}}, "structure": {"cell": {"a": 4.318, "c": 6.361}, "sites": [["Sr", "1a", 0, 0, 0], ["Mg", "2e", 0, 0.5, 0.5], ["Au", "2h", 0.5, 0.5, 0.2202]], "relaxed_in": "r²SCAN", "starting_structure": "a calculated one from the Alexandria database"}, "ground_state": {"method": "r²SCAN", "program": "dft", "energy_above_hull_meV_per_atom": 59, "magnetic_order": "none"}, "notes_on_the_results": {"notes": ["By Löwdin's projections in the DFT code, Au's d orbitals hold 9.78 electrons, and dxy + dx²−y² − (dxz + dyz)/2 − dz² is 0.00, with z along the axis of Vzz. These counts move charge from anions to cations, so they compare only between sites with like neighbours, and to about 0.03 electron. A positive imbalance makes Vzz more positive, but uneven p orbitals, which aren't counted, often outweigh it.", "The gradient at Au is less sure than the known error says. Those of linear gold(I) were 11 to 38% too small, and those of square-planar gold(III) up to 1.9 mm/s off, most of all where the measured one is near zero.", "At Sr and Mg, a coarser mesh of k-points may change the gradient by up to a quarter, or by 0.04 × 10²¹ V/m² where it is small.", "The remaining notes are on the crystal's structure and ground state.", "The crystal lies 59 meV per atom above another structure of this formula, one from OQMD in space group I4/mmm.", "Spin–orbit coupling takes the ground state's density of states at the Fermi level from 0.52 to 0.41 per eV per atom."]}, "run_times": {"this_property": ["r²SCAN single point with electric field gradients (5 atoms, 3,388 k-points): 36 s on 4 vCPUs (Intel Xeon).", "r²SCAN single point with electric field gradients on a coarser k-mesh as a check (5 atoms, 1,620 k-points): 18 s on 4 vCPUs (Intel Xeon).", "r²SCAN single point (5 atoms, 720 k-points): 16 s on 4 vCPUs (Intel Xeon).", "Together these used 4.7 vCPU-minutes."]}}